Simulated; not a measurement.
{"formula": "Ir2PdZn8", "space_group": "Immm", "property": "orbital make-up of the electronic states", "method": {"name": "r²SCAN, with Löwdin's projections of the states", "program": "our DFT code", "known_error": "In our tests on 61 crystals, our DFT code and VASP agreed within 0.05 eV on a centre and 1 point on a share nine times in ten, but another choice of orbitals often changes a share by 10 to 60% of itself, and typically moves a centre by 0.1 eV, or by 0.3 for an early metal's d and 0.7 for a metal's p."}, "notes": ["Our DFT code projects the states on free atoms' orbitals, made orthogonal by Löwdin's method, and our own script averages over energy, so counts and shares are approximate.", "A shell's centre is the mean energy of the middle 80% of its filled states, over all its element's atoms, and its marks are the means around their 10% and 90% points. Its count includes its share of the bonds, so a formally empty shell has one too.", "In our tests against measurement (in arXiv:1505.05245 and arXiv:2007.11150), r²SCAN put the d states of Zn and Cd 1.6 to 3.2 eV too high.", "Energies are from the Fermi level, and states are counted down to −12 eV, or −17 for Zn 3d. A shell may have gaps between its marks, so its centre is a mean and needn't be a level. Weight in a distant band can pull a mark far out, and the centre too.", "Densities of states are of both spins, and are converged to about 5%, except beside narrow peaks and in dips. Those at the Fermi level are averaged over about 0.1 eV, so beside a steep edge they take in its tail.", "These states are calculated without spin–orbit coupling, which would split Ir 5d."], "caution": "Some of these results are doubtful; see the notes after them.", "structure": {"cell": {"a": 4.143, "b": 6.894, "c": 11.04}, "sites": [["Ir", "4i", 0, 0, 0.2906], ["Pd", "2a", 0, 0, 0], ["Zn", "4h", 0, 0.1835, 0.5], ["Zn", "4j", 0.5, 0, 0.1443], ["Zn", "8l", 0, 0.2969, 0.1483]], "relaxed_in": "r²SCAN", "starting_structure": "a calculated one from the Alexandria database"}, "values": {"filled_shells": {"Ir 5d": {"electrons_per_atom": 8.7, "centre_eV": -2.56, "lower_mark_eV": -5.6, "upper_mark_eV": -1.1}, "Pd 4d": {"electrons_per_atom": 9.6, "centre_eV": -3.56, "lower_mark_eV": -5.7, "upper_mark_eV": -2.3}, "Zn 3d": {"electrons_per_atom": 10.0, "centre_eV": -7.49, "lower_mark_eV": -8.1, "upper_mark_eV": -6.8}}, "states_at_the_fermi_level_per_eV_per_atom": 0.28, "mean_states_per_eV_per_atom_in_ranges_from_the_fermi_level": {"−1.5 to 0 eV": 0.38, "−0.3 to 0 eV": 0.3, "0 to 0.3 eV": 0.3, "0 to 1.5 eV": 0.28}, "shares_at_the_fermi_level_percent": {"Ir 5d": 28, "Pd 4d": 5, "Zn 3d": 2, "the rest": 65}, "states_at_the_fermi_level_per_eV_per_atom_of_its_element": {"Ir 5d": 0.44, "Pd 4d": 0.15, "Zn 3d": 0.008}}, "ground_state": {"method": "r²SCAN", "program": "our DFT code", "energy_above_hull_meV_per_atom": 55, "magnetic_order": "none"}, "notes_on_the_results": {"notes": ["Within 1.5 eV of the Fermi level the density of states, per eV and atom and averaged over about 0.1 eV, is highest (0.61) at the lower end of that range. Within 1.5 eV of the Fermi level it is lowest (0.23) at the upper end of that range.", "The rest of the states lies in shells that aren't named, such as most elements' outer s, or in no orbital, as between the atoms. At the Fermi level it is so large that the named shells are a poor description. Most metals' empty p shells aren't projected on, so their neighbours' counts and shares take in part of that weight."]}, "run_times": {"this_property": ["Our DFT code, r²SCAN single point with density of states (11 atoms, 10×10×10 k-mesh, 19×19×19 k-mesh for the density of states): 72 s on 16 vCPUs (AMD EPYC)."]}}